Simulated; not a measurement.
{"formula": "Rb3NaTiO4", "space_group": "P2_1/c", "property": "surface energy and band edges", "of": {"face": "(1 0 0)", "termination": "Rb, with O at 0.48 Å beneath it as cut"}, "method": {"name": "r²SCAN on a slab, with HSE06 for the band edges that are marked so", "program": "dft", "known_error": "In our tests on ten faces, ionisation energies were on average 0.4 eV off in HSE06 and 0.8 in r²SCAN, and up to 1.1 and 1.7 too low (MgO), and seven faces' affinities 0.3 and 0.4 eV off on average, and up to 0.9 and 1.2; the surface energy is untested."}, "notes": ["The cut breaks 17.3 Rb–O (2.84 to 3.08 Å) bonds per nm², for the two new faces together.", "The slab is bare and stoichiometric. A learned potential (PET-OMat) chose its cut and starting positions, from which r²SCAN relaxed it, with its middle held. A reconstruction may have been missed.", "The remaining notes are on the crystal's structure and ground state.", "In a wide-gap oxide of Ti, V, Nb, Ta, Mo or W, the gap in r²SCAN is typically 0 to 15% below the measured edge of absorption, by our tests."], "values": {"surface_energy_J_per_m2": 0.32, "ionisation_energy_eV": 3.41, "electron_affinity_eV": -0.59, "ionisation_energy_hse06_eV": 4.14, "electron_affinity_hse06_eV": -0.74, "tensile_surface_stress_averaged_over_directions_N_per_m": 0.1, "outer_atoms_move_out_from_slab_middle_A": {"Rb": -0.19}}, "structure": {"cell": {"a": 10.734, "b": 6.391, "c": 10.872, "beta": 112.67}, "sites": [["Rb", "4e", 0.0359, 0.1552, 0.168], ["Rb", "4e", 0.3187, 0.6227, 0.8921], ["Rb", "4e", 0.4587, 0.1188, 0.8121], ["Na", "4e", 0.1273, 0.6114, 0.1079], ["Ti", "4e", 0.241, 0.137, 0.9846], ["O", "4e", 0.1117, 0.1596, 0.4601], ["O", "4e", 0.2088, 0.0232, 0.8212], ["O", "4e", 0.2326, 0.5732, 0.5968], ["O", "4e", 0.4098, 0.249, 0.546]], "relaxed_in": "r²SCAN", "starting_structure": "a calculated one from the Materials Project", "slab": {"atoms": 108, "thickness_A": 29.7, "surface_cell": {"a": 6.39, "b": 10.87, "gamma": 90.0}}}, "ground_state": {"method": "r²SCAN", "program": "dft", "energy_above_hull_meV_per_atom": 0, "magnetic_order": "none"}, "notes_on_the_results": {"notes": ["The slab's lowest empty level lies 1.0 eV below the crystal's conduction band. It isn't counted as a state of the face, since it is bound by under 0.7 eV, if at all, and so probably spreads into the vacuum.", "Another cut of this face gives 0.34 J/m²."]}, "run_times": {"this_property": ["The learned potential PET-OMat, first guess at the structure, which DFT may not use (36 atoms): 9 s on 4 vCPUs (AMD EPYC).", "The learned potential PET-OMat, screening and relaxations of candidate slabs, 4 runs: from 2.1 min (at most 128 atoms, 1 face) to 12 min (at most 128 atoms, 13 faces) on 16 vCPUs, summing to 26 min.", "r²SCAN relaxation in a fixed cell, 9 runs (6 k-points, cell with vacuum): from 24 s (72 atoms, 6 steps) to 78 s (72 atoms, 7 steps) on 16 vCPUs, summing to 7.0 min.", "r²SCAN single point, 16 runs: from 7 s (36 atoms, 24 k-points) to 77 s (108 atoms, 8 k-points, cell with vacuum) on 16 vCPUs, summing to 8.4 min.", "r²SCAN single point with band energies, 4 runs (108 atoms, 8 k-points, cell with vacuum): from 77 s (bands at 14 k-points) to 1.8 min (bands at 17 k-points) on 16 vCPUs (AMD EPYC), summing to 6.1 min.", "r²SCAN single point with band energies, 2 runs (36 atoms, 12 k-points, bands at 1 k-point): 26 to 41 s each on 4 vCPUs (Intel Xeon).", "HSE06 single point with band energies (36 atoms, 12 k-points, bands at 1 k-point): 69 s on 32 vCPUs (Intel Xeon).", "HSE06 single point, 4 runs (72 atoms, 4 k-points, cell with vacuum): 73 s to 5.8 min each on 16 vCPUs, summing to 10 min.", "Together these used 16 vCPU-hours.", "These runs were for 5 cuts of its faces together."]}}